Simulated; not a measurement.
{"formula": "Na2Cu2MnS4", "space_group": "C2/m", "property": "magnetic ground state among collinear orders", "method": {"name": "r²SCAN", "program": "dft", "known_error": "On metals of V to Ni other than oxides and halides in our tests, it told rightly whether a magnet has a net moment or is an antiferromagnet in 82 of 96, made strong magnets' net moments 14% too large on average, and gave moments to 13 of 22 that have no magnetic order. Its competing phases and elements may have used any of our builds. Put on one zero, their energies agreed within 0.13 meV per atom in nine of ten, but about one magnetic run in fifty ended in another state."}, "notes": ["The moments are spins alone, and a site's is that within a sphere whose radius is about 0.4 of its atom's shortest bond.", "A label such as S1 counts that element's sites, in the structure's order.", "Plain r²SCAN's moments in the antiferromagnetic metals that we tested were about right where the measured ones are large, but 1 to 2 μB too high where those are about 2 μB or less. Plain r²SCAN also gives moments, small or large, to many metals that have no magnetic order."], "caution": "Some of these results are doubtful; see the notes after them.", "values": {"magnetic_order": "antiferromagnetic", "kind_of_order_is_decided_in_this_method": true, "net_moment_μB_per_formula_unit": 0.0, "site_moments_μB": {"Mn": [3.71, -3.71], "S1": [0.03, -0.03]}, "list_of_orders": [{"order": "spins opposed in all of the Mn–Mn pairs at 3.57 Å, none at 6.86 Å and half at 7.28 Å", "energy_meV_per_magnetic_atom": -9.9}, {"order": "the ground state's order (spins opposed in all of the Mn–Mn pairs at 3.57 Å, all at 6.86 Å and half at 7.28 Å)", "energy_meV_per_magnetic_atom": -6.6}, {"order": "spins opposed in all of the Mn–Mn pairs at 3.57 Å, half at 6.86 Å and half at 7.28 Å", "energy_meV_per_magnetic_atom": -6.0}, {"order": "parallel spins", "energy_meV_per_magnetic_atom": 0}]}, "structure": {"cell": {"a": 14.225, "b": 3.542, "c": 6.842, "beta": 111.16}, "sites": [["Na", "4i", 0.133, 0, 0.5423], ["Cu", "4i", 0.3179, 0, 0.0143], ["Mn", "2a", 0, 0, 0], ["S", "4i", 0.2108, 0, 0.2087], ["S", "4i", 0.4857, 0, 0.2252]], "relaxed_in": "r²SCAN", "starting_structure": "a calculated one from the Alexandria database"}, "ground_state": {"method": "r²SCAN", "program": "dft", "energy_above_hull_meV_per_atom": 43}, "notes_on_the_results": {"notes": ["By their coarse meshes of k-points, the list's energies can be several meV off.", "Spins are opposed in all of the Mn–Mn pairs at 3.54 Å. The spins form alternating (1 1 −1) layers, 3.1 Å apart.", "This is the lowest state found from nine collinear starts. The list's distances and energies, per Mn, are from rougher runs with fewer k-points, on the structure relaxed from parallel spins. With the two compared states relaxed and with the full k-points, this state lies 21 meV per Mn below parallel spins. The order that is lowest in the list ends 5.5 meV per Mn above this one. The list leaves out further states, from +2.7 up.", "This order ends lower than in the list, after a relaxation that strains the crystal by up to 1.0%."]}}